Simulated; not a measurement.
{"formula": "Ca6Co3RhO12", "space_group": "P-1", "property": "effective masses", "method": {"name": "r²SCAN+U without spin–orbit coupling or phonons, as the bare bands' conductivity masses, averaged over each edge's carriers at 300 K", "program": "The DFT code and BoltzTraP2 26.3.1"}, "notes": ["A carrier's mass is the harmonic mean over directions.", "The distance to the next band is the least at one k-point, among the states within 0.1 eV of the edge.", "A density-of-states mass is that of one band with both spins which would hold as many carriers.", "The moments are held in their order, which a real crystal may have lost at 300 K. Another order, even of nearly the same energy, can halve or double a heavy mass.", "These masses can depend strongly on the U, and with the same U two codes differed by a quarter in one of our tests. Real carriers in such a crystal may hop as small polarons, which are left out.", "Coordinates of k are in the reciprocal axes of the conventional cell.", "The remaining notes are on the crystal's structure and ground state.", "The crystal's structure is within 0.1 Å of space group R-3.", "r²SCAN+U can choose the wrong magnetic order, or give one to a crystal that really has none.", "With a U, an order of the d orbitals can distort a crystal far more than it really does."], "caution": "Some of these results are doubtful; see the notes after them.", "values": {"electron_mass_mₑ": 4.7, "electron_masses_by_direction_mₑ": {"at 12° from [111]": 2.5, "at 16° from [10−1]": 6.9, "at 19° from [01−1]": 11}, "electron_density_of_states_mass_mₑ": 4.2, "effective_density_of_conduction_states_at_300_K_per_cm3": 2.1e+20, "conduction_bottom_at": "near k = (0.44, −0.1, 0.06)", "distance_to_the_next_conduction_band_of_its_spin_eV": 0.03, "distance_to_the_conduction_bottom_of_the_other_spin_eV": 2.67, "hole_mass_mₑ": 5.0, "hole_masses_by_direction_mₑ": {"at 21° from [111]": 3.4, "at 12° from [1−11]": 5.2, "at 12° from [10−1]": 8.2}, "hole_density_of_states_mass_mₑ": 3.1, "effective_density_of_valence_states_at_300_K_per_cm3": 1.4e+20, "valence_top_at": "Γ", "distance_to_the_next_valence_band_of_its_spin_eV": 0.11, "distance_to_the_valence_top_of_the_other_spin_eV": 0.24}, "structure": {"cell": {"a": 6.323, "b": 6.341, "c": 6.365, "alpha": 91.49, "beta": 91.59, "gamma": 91.51}, "sites": [["Ca", "2i", 0.1114, 0.7593, 0.383], ["Ca", "2i", 0.2358, 0.617, 0.8892], ["Ca", "2i", 0.3812, 0.1133, 0.7611], ["Co", "1a", 0, 0, 0], ["Co", "2i", 0.2496, 0.2386, 0.2421], ["Rh", "1h", 0.5, 0.5, 0.5], ["O", "2i", 0.0441, 0.9078, 0.7143], ["O", "2i", 0.0882, 0.2854, 0.9494], ["O", "2i", 0.2067, 0.4178, 0.5449], ["O", "2i", 0.2877, 0.9535, 0.088], ["O", "2i", 0.4123, 0.5383, 0.2055], ["O", "2i", 0.4595, 0.7956, 0.5842]], "relaxed_in": "r²SCAN+U (U = 2.3 eV on Co)", "starting_structure": "a calculated one from the Materials Project"}, "ground_state": {"method": "r²SCAN+U", "program": "dft", "energy_above_hull_meV_per_atom": 27, "magnetic_order": "ferrimagnetic"}, "notes_on_the_results": {"notes": ["HSE06 puts the conduction bottom at zone-boundary point k = (0.5, 0, 0), so the electrons' masses may differ from these.", "HSE06 puts the valence top near k = (0.42, 0.08, 0.06), so the holes' masses may differ from these.", "The gap of these bands, 0.16 eV, is well under HSE06's, 0.88, but HSE06 can overstate the gaps of such compounds, so either may be the nearer.", "The real crystal may be a metal, without these band edges.", "The remaining notes are on the crystal's structure and ground state.", "The crystal's relaxation began in space group R-3 with 22 atoms in the primitive cell, and didn't keep that symmetry.", "The crystal has moments on Rh, which has no U, and in our tests on such compounds so narrow a gap in r²SCAN+U was typically a seventh of HSE06's.", "The ground state leaves out spin–orbit coupling, which is strong on Rh, and can change or remove the moments, and with them the order and any gap."], "on_the_method": {"known_error": "We have no test on magnets or on bands as narrow as its electrons' and holes', whose masses depend strongly on the functional and the U, and whose real carriers often hop as small polarons."}}, "run_times": {"this_property": ["r²SCAN+U single point with band energies, 6 runs (22 atoms, 360 k-points, spin-polarised): from 66 s (bands at 1 k-point) to 2.0 min (bands at 295 k-points) on 16 vCPUs (AMD EPYC), summing to 9.6 min.", "BoltzTraP2, band interpolation and Boltzmann transport (22 atoms, 9 bands, 623 irreducible k-points): 11 s on 4 vCPUs (AMD EPYC).", "Together these used 2.6 vCPU-hours."]}}